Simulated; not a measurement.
{"formula": "ZnF2", "space_group": "P4_2/mnm", "property": "the electronic and static permittivities, Born charges and optical vibrations at Γ", "method": {"name": "the dielectric response, starting from the crystal as relaxed in RPBE", "program": "our DFT code", "run_in": "RPBE", "as_run": ["Our DFT code calculated the response to a field and the vibrations at Γ by perturbation theory in RPBE, for the relaxed crystal."], "by_quantity": ["birefringence: RPBE, of the electrons alone, at long wavelengths; in size", "refractive index: RPBE, of the electrons alone, at long wavelengths"], "in_general": "Perturbation theory gives the electronic permittivity and, except in most magnets, the Born charges. Where it can't take the ground state's functional, another stands in. Harmonic vibrations give the ions' part. Against measurements, r²SCAN's electronic permittivity was typically 5% off (HSE06's 2%), at worst 31% high or 66% low, and the top frequency 3%. Across 120 crystals, r²SCAN's static permittivity was typically 4% off below 20, and 21% above. Our DFT code gives the electrons' response and force constants. A repeat uses VASP. Our own scripts take slopes where runs give only forces or Berry phases, impose symmetry and sum rules, find the modes, and apply Gonze and Lee's formulas."}, "notes": ["Our DFT code calculated the response to a field and the vibrations at Γ by perturbation theory in RPBE, for the relaxed crystal."], "values": {"electronic_permittivity": 2.52, "static_permittivity": 9.5, "refractive_index": 1.586, "birefringence": 0.037, "lowest_optical_vibration_at_Γ_in_cm⁻¹": 80, "highest_vibration_at_Γ_without_the_longitudinal_shift_in_cm⁻¹": 454, "highest_vibration_at_Γ_with_the_longitudinal_shift_in_cm⁻¹": 454}, "structure": {"cell": {"a": 4.898, "c": 3.206}, "sites": [["Zn", "2a", 0, 0, 0], ["F", "4f", 0.3058, 0.3058, 0]], "relaxed_in": "RPBE", "starting_structure": "a measured one from the Crystallography Open Database"}, "notes_on_the_results": {"notes": ["Electronic permittivity ε∞, with the ions held: 2.48 in the plane of a and b and 2.60 along c, with a mean of 2.52. Well below the gap and above the vibrations, the mean gives a refractive index of 1.586, and the birefringence is 0.037, with the higher index for a field along c.", "Born charges in e, as means over directions: Zn +2.34 (principal values +2.10, +2.44 and +2.47), F −1.17 (principal values −1.57, −1.24 and −0.70).", "Static permittivity, with the ions free and the cell held: 10.5 in the plane of a and b and 7.58 along c, with a mean of 9.52. Of the 7.00 that the ions add to the mean, 4.30 comes from the vibration at 158 cm⁻¹ (kinetic energy 70% F and 30% Zn), 1.66 from that at 256 cm⁻¹ (63% F and 37% Zn) and 0.85 from that at 317 cm⁻¹ (86% F and 14% Zn). The polar vibrations' mean frequency, weighted by what each adds and taken over inverse squares, is 182 cm⁻¹.", "Optical vibrations at Γ, without the longitudinal shift, in cm⁻¹: 80, 112, 158* (×2), 204 (×2), 205* (×2), 238, 256*, 283, 311, 317* (×2), 454. Those marked * are infrared-active. The lowest one's kinetic energy is 100% F, and the highest one's 100% F. With the field that a long polar wave brings, the polar vibrations reach 437 cm⁻¹ at most, so the highest frequency is still the 454 of one that isn't polar."]}, "run_times": {"this_calculation": ["Our DFT code, RPBE DFPT Γ-point phonons, permittivity and Born charges with their ground state (6 atoms, 175 k-points, 288-point k-mesh for the field's response in a reduced basis): 71 s on 4 vCPUs (Intel Xeon)."]}}